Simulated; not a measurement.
{"formula": "Nb5Ga3", "space_group": "I4/mcm", "property": "relaxed structure and ground state", "method": {"name": "rVV10", "program": "VASP 6.6.1", "in_general": "The crystal is relaxed with density functional theory in VASP, a plane-wave PAW code, using rVV10, a nonlocal van der Waals functional, with spin. DFT starts from a learned potential's guess (PET-MAD or PET-OMat) where that lies near the starting structure, and from the starting structure too where the guess goes far. A few collinear magnetic orders are tried wherever a moment survives, and the relaxation keeps the starting symmetry unless such an order lowers it. All this is at 0 K, for perfectly ordered crystals, without zero-point energy, spin–orbit coupling or a Hubbard U. VASP gives the energies, forces and stresses, and our own optimiser moves the atoms and the cell, with the stress corrected for the finite cutoff."}, "structure": {"cell": {"a": 10.402, "c": 5.122}, "sites": [["Nb", "4b", 0, 0.5, 0.25], ["Nb", "16k", 0.0763, 0.2214, 0], ["Ga", "4a", 0, 0, 0.25], ["Ga", "8h", 0.1655, 0.6655, 0]], "relaxed_in": "rVV10", "starting_structure": "a calculated one from the Alexandria database", "before_relaxation": {"space_group": "I4/mcm", "cell": {"a": 10.311, "c": 5.068}, "sites": [["Nb", "4b", 0, 0.5, 0.25], ["Nb", "16k", 0.0754, 0.2207, 0], ["Ga", "4a", 0, 0, 0.25], ["Ga", "8h", 0.1652, 0.6652, 0]]}}, "values": {"volume_Å3_per_atom": 17.32, "density_g_per_cm3": 8.07, "formation_energy_eV_per_atom": -0.296, "band_gap_eV": 0.0, "magnetic_order": "none"}, "notes_on_the_results": {"notes": ["Relaxed Nb₅Ga₃: space group I4/mcm, 16 atoms in the primitive cell, 17.32 Å³ per atom, 8.07 g/cm³", "Neighbours: Nb1 has 10 Nb (2 at 2.56 and 8 at 3.27 Å) and 4 Ga at 2.75 Å. Nb2 has 6 Ga (3 at 2.75, 1 at 2.78 and 2 at 2.97 Å) and 9 Nb at 2.98 to 3.45 Å. Ga1 has 2 Ga at 2.56 Å and 8 Nb at 2.75 Å. Ga2 has 10 Nb (4 at 2.75, 2 at 2.78 and 4 at 2.97 Å).", "Formation energy: −0.296 eV per atom, from bcc Nb (space group Im-3m) and α-Ga (space group Cmce).", "Magnetism: no moments. No lower state came from starting with parallel spins.", "Band gap (rVV10): none, so it is a metal. The density of states at the Fermi level, averaged over about 0.1 eV, is 0.61 per eV per atom."]}, "run_times": {"this_calculation": ["The learned potential PET-MAD, first guess at the structure, which DFT may not use (16 atoms): 9 s on 4 vCPUs (Intel Xeon).", "VASP, rVV10 single point, 4 runs (16 atoms): from 80 s (24 k-points, spin-polarised, light settings) to 3.1 min (160 k-points) on 32 vCPUs (AMD EPYC), summing to 9.2 min.", "The learned potential PET-OMat, finite-difference Hessian to precondition DFT's relaxation (16 atoms): 8 s on 4 vCPUs (Intel Xeon).", "VASP, rVV10 relaxation (16 atoms, 81 k-points, 4 steps): 8.7 min on 32 vCPUs (AMD EPYC).", "VASP, rVV10 single point with band energies (16 atoms, 160 k-points, bands at 67 k-points): 12 min on 32 vCPUs (Intel Xeon).", "Together these used 16 vCPU-hours."]}}